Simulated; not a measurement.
{"formula": "Sc4AuS2", "space_group": "Cmcm", "property": "orbital make-up of the electronic states", "method": {"name": "r²SCAN, with Löwdin's projections of the states", "program": "our DFT code", "known_error": "In our tests on 61 crystals, our DFT code and VASP agreed within 0.05 eV on a centre and 1 point on a share nine times in ten, but another choice of orbitals often changes a share by 10 to 60% of itself, and typically moves a centre by 0.1 eV, or by 0.3 for an early metal's d and 0.7 for a metal's p."}, "notes": ["Our DFT code projects the states on free atoms' orbitals, made orthogonal by Löwdin's method, and our own script averages over energy, so counts and shares are approximate.", "A shell's centre is the mean energy of the middle 80% of its filled states, over all its element's atoms, and its marks are the means around their 10% and 90% points. Its count includes its share of the bonds, so a formally empty shell has one too.", "Energies are from the Fermi level, and states are counted down to −12 eV, or −17 for Sc 3d and S 3p. A shell may have gaps between its marks, so its centre is a mean and needn't be a level. Weight in a distant band can pull a mark far out, and the centre too.", "Densities of states are of both spins, and are converged to about 5%, except beside narrow peaks and in dips. Those at the Fermi level are averaged over about 0.1 eV, so beside a steep edge they take in its tail.", "The rest of the states lies in shells that aren't named, such as most elements' outer s, or in no orbital, as between the atoms. Most metals' empty p shells aren't projected on, so their neighbours' counts and shares take in part of that weight.", "The d shell of Sc is wide enough to take in part of the neighbours' states, so its weight in the filled states and at the Fermi level can be too high.", "These states are calculated without spin–orbit coupling, which would split Au 5d."], "structure": {"cell": {"a": 3.63, "b": 12.026, "c": 12.653}, "sites": [["Sc", "4a", 0, 0, 0], ["Sc", "4c", 0, 0.4348, 0.25], ["Sc", "8f", 0, 0.2739, 0.6221], ["Au", "4c", 0, 0.1095, 0.25], ["S", "8f", 0, 0.3633, 0.0594]], "relaxed_in": "r²SCAN", "starting_structure": "a calculated one from the Alexandria database"}, "values": {"filled_shells": {"Sc 3d": {"electrons_per_atom": 1.9, "centre_eV": -2.37, "lower_mark_eV": -7.1, "upper_mark_eV": -0.3}, "Au 5d": {"electrons_per_atom": 9.5, "centre_eV": -5.12, "lower_mark_eV": -5.6, "upper_mark_eV": -4.7}, "S 3p": {"electrons_per_atom": 4.7, "centre_eV": -5.4, "lower_mark_eV": -6.5, "upper_mark_eV": -4.3}}, "states_at_the_fermi_level_per_eV_per_atom": 0.43, "mean_states_per_eV_per_atom_in_ranges_from_the_fermi_level": {"−1.5 to 0 eV": 0.64, "−0.3 to 0 eV": 0.5, "0 to 0.3 eV": 0.55, "0 to 1.5 eV": 0.72}, "shares_at_the_fermi_level_percent": {"Sc 3d": 81, "S 3p": 2, "Au 5d": 2, "the rest": 14}, "states_at_the_fermi_level_per_eV_per_atom_of_its_element": {"Sc 3d": 0.62, "Au 5d": 0.066, "S 3p": 0.037}}, "ground_state": {"method": "r²SCAN", "program": "our DFT code", "energy_above_hull_meV_per_atom": 12, "magnetic_order": "none"}, "notes_on_the_results": {"notes": ["Within 1.5 eV of the Fermi level the density of states, per eV and atom and averaged over about 0.1 eV, is highest (1.17) at −0.95 eV. It stays above half of that from −1.18 to −0.73 eV. Within 1.5 eV of the Fermi level it is lowest (0.22) at the lower end of that range."]}, "run_times": {"this_property": ["Our DFT code, r²SCAN single point with density of states (14 atoms, 300 k-points, 2,166-point k-mesh for the density of states): 57 s on 16 vCPUs (AMD EPYC)."]}}